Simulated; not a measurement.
{"formula": "Co2TaAl", "space_group": "Fm-3m", "property": "relaxed structure and formation energy", "method": {"name": "r²SCAN", "program": "dft", "known_error": "On magnetic metals in our tests, it missed measured formation enthalpies by 0.08 eV per atom and volumes by 2% on average."}, "notes": ["A learned potential took the relaxation's first steps, and DFT finished it. No distortion of lower symmetry was looked for, except any that an order of spins or orbitals brings, so the crystal may be unstable against one.", "The values with spin–orbit coupling rest on a further run, with no atom moved and the spins started along c. All the others leave it out.", "The hull is built from a list of measured and predicted phases of these elements, in the same method. Most of those were relaxed by a learned potential and then loosely by DFT, which in a few left the potential's cell as it was.", "In our tests the cohesive energies of 22 transition metals missed by 0.4 eV per atom on average, and a compound carries its elements' errors in proportion.", "The states at the Fermi level are averaged over about 0.1 eV.", "Our list of phases has no other structure of this formula, so none was compared.", "r²SCAN puts the magnetic metals Cr, Fe and Co too low in energy beside many of their compounds, so one that has been made can seem unstable, most of all where that element is among its competing phases. In our tests, the formation energies of CoSb, Co₂P, Zr₂Co, HfCo₂, FeGe, FeSi and Cr₃Si lay about 0.1 to 0.2 eV per atom above measured ones, but those of Pt's alloys with Cr or Fe (CrPt₃, FePt, FePt₃ and Fe₃Pt) lay about as far below.", "r²SCAN can give a metal moments that are too large, or that the real one lacks, and can choose the wrong order."], "values": {"formation_energy_eV_per_atom": -0.5, "energy_above_hull_meV_per_atom": 0, "cohesive_energy_eV_per_atom": 5.75, "band_gap_eV": 0.0, "states_at_fermi_level_per_eV_per_atom": 0.19, "unenhanced_sommerfeld_coefficient_mJ_per_K2_per_mol_of_atoms": 0.46, "density_g_per_cm3": 10.42, "volume_Å3_per_atom": 12.97, "magnetic_order": "ferromagnetic", "kind_of_order_is_decided_in_this_method": true, "net_moment_μB_per_formula_unit": 2.0, "formation_energy_with_spin_orbit_eV_per_atom": -0.501, "band_gap_with_spin_orbit_eV": 0.0, "states_at_fermi_level_with_spin_orbit_per_eV_per_atom": 0.2, "dimensions_of_bonding": 3, "is_polar": false, "nearest_neighbours_Å": {"Co–Al": 2.56, "Co–Ta": 2.56}, "neighbours": {"Co": "4 Ta at 2.56 Å, 4 Al at 2.56 Å and 6 Co at 2.96 Å", "Ta": "8 Co at 2.56 Å and 6 Al at 2.96 Å", "Al": "8 Co at 2.56 Å and 6 Ta at 2.96 Å"}, "lowest_mixture_of_other_formulas": [{"formula": "TaCo4Al3", "space_group": "I4/mmm", "share_of_atoms": 0.667, "formation_energy_eV_per_atom": -0.493, "structure_is_from": "Alexandria"}, {"formula": "TaCo", "space_group": "Pm-3m", "share_of_atoms": 0.333, "formation_energy_eV_per_atom": -0.207, "structure_is_from": "the Materials Project"}], "energy_above_that_mixture_meV_per_atom": -102}, "measured": ["The measured magnetic order is ferromagnetic (quoted by Rambabu et al., Journal of Magnetism and Magnetic Materials, 2022).", "A real order can be non-collinear, or repeat over a longer distance than any of the few arrangements that are calculated.", "Measured: saturation moment per atom 0.375 μB.", "Measured: saturation moment per atom 0.375 μB (L2_1)."], "structure": {"cell": {"a": 5.921}, "sites": [["Co", "8c", 0.25, 0.25, 0.25], ["Ta", "4a", 0, 0, 0], ["Al", "4b", 0.5, 0.5, 0.5]], "relaxed_in": "r²SCAN", "before_relaxation": {"source": "a calculated one from the Materials Project", "space_group": "Fm-3m", "cell": {"a": 5.921}, "sites": [["Co", "8c", 0.25, 0.25, 0.25], ["Ta", "4a", 0, 0, 0], ["Al", "4b", 0.5, 0.5, 0.5]]}}, "notes_on_the_results": {"notes": ["The formation energy is relative to ferromagnetic fcc Co (lower in r²SCAN than its usual form), bcc Ta and fcc Al.", "The relaxed crystal is itself among the listed phases, one from the Materials Project, and the Materials Project or the COD lists a sample in its space group.", "Its electrons could fill whole bands, but these overlap the next by at least 1.21 eV."]}, "run_times": {"relaxation_and_ground_state": ["r²SCAN single point, 10 runs: from 1 s (4 atoms, 1,024 k-points, light settings) to 82 s (8 atoms, 810 k-points, spin-polarised) on 4 vCPUs, summing to 2.8 min.", "r²SCAN single point, 2 runs (16 atoms, spin-polarised): 6 s (256 k-points, light settings) and 12 s (432 k-points) on 16 vCPUs (AMD EPYC).", "r²SCAN relaxation, 2 runs (spin-polarised): 21 s (4 atoms, 9×9×9 k-mesh, 4 steps) and 2.2 min (8 atoms, 392 k-points, 7 steps) on 4 vCPUs (Intel Xeon).", "r²SCAN relaxation, 3 runs (spin-polarised): from 20 s (8 atoms, 392 k-points, 4 steps) to 41 s (4 atoms, 16×16×16 k-mesh, 3 steps) on 16 vCPUs, summing to 85 s.", "r²SCAN single point with band energies, 2 runs (4 atoms, 16×16×16 k-mesh, spin-polarised): 19 s (bands at 5 k-points) and 27 s (bands at 145 k-points) on 4 vCPUs (Intel Xeon 6975P-C).", "r²SCAN single point with density of states (4 atoms, 14×14×14 k-mesh, spin-polarised): 26 s on 4 vCPUs (Intel Xeon).", "r²SCAN+SOC single point with density of states (4 atoms, 14×14×14 k-mesh): 3.9 min on 4 vCPUs (Intel Xeon Platinum 8488C).", "Together these used 70 vCPU-minutes."]}}